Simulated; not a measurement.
{"formula": "Pb2GeF8", "space_group": "C2/m", "property": "band gap", "method": {"name": "HSE06, without phonons or spin–orbit coupling, but for the values that name the coupling", "program": "dft", "known_error": "In our tests on ten halides of Tl or Pb, HSE06 without spin–orbit coupling missed the measured gap by 0.3 eV on average, either way."}, "notes": ["HSE06's band edges were sought on its k-mesh, at points where the ground state's bands lie at or near their edges, and where its own levels pointed to a narrower gap. So a place that symmetry doesn't fix is usually taken from those bands, and is only rough.", "The change that spin–orbit coupling makes to the gap is from HSE06 made self-consistent with it.", "In our tests on five halides of Tl or Pb, HSE06's gap with the coupling was 0.4 to 1.0 eV narrower than the measured one.", "Coordinates of k are in the reciprocal axes of the conventional cell."], "structure": {"cell": {"a": 10.202, "b": 7.461, "c": 4.755, "beta": 108.64}, "sites": [["Pb", "4i", 0.3409, 0, 0.6582], ["Ge", "2a", 0, 0, 0], ["F", "4i", 0.1116, 0, 0.7818], ["F", "4i", 0.4164, 0, 0.1902], ["F", "8j", 0.109, 0.1717, 0.2361]], "relaxed_in": "r²SCAN", "starting_structure": "a calculated one from the Alexandria database"}, "values": {"band_gap_eV": 6.03, "gap_type": "indirect", "valence_top_at": "near k = (1, 0.33, −0.5)", "conduction_bottom_at": "near k = (0, 0.61, 0)", "least_direct_gap_eV": 6.25, "least_direct_gap_at": "near k = (0, 0.58, 0)", "band_gap_with_spin_orbit_eV": 5.7, "least_direct_gap_with_spin_orbit_eV": 5.84}, "ground_state": {"method": "r²SCAN", "program": "dft", "energy_above_hull_meV_per_atom": 8, "band_gap_eV": 5.17, "band_gap_with_spin_orbit_eV": 4.85, "magnetic_order": "none"}, "run_times": {"this_property": ["HSE06 single point with band energies, 2 runs (11 atoms): 9 s (30 k-points, bands at 4 k-points) and 11 s (36 k-points, bands at 7 k-points) on 16 vCPUs.", "HSE06+SOC single point with band energies (11 atoms, 30 k-points, bands at 4 k-points): 74 s on 16 vCPUs (Intel Xeon).", "Together these used 25 vCPU-minutes."]}}